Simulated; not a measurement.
{"formula": "Li3LaPo3", "space_group": "R-3", "property": "Bader charges", "method": {"name": "r²SCAN+rVV10, with Bader's analysis of the density", "program": "our DFT code", "known_error": "In our tests on over 100 crystals, our DFT code's and VASP's mean charges of an element differed by 0.01 e in the median, and by about 0.3 e at most, in perchlorates, where our DFT code's match a calculation with all the electrons."}, "notes": ["A Bader charge is not an oxidation state: in a salt it's usually smaller, and in an alloy it also counts how the atoms share the space.", "Our own script averages the atoms' charges, and gives any maximum of the density on a bond between two like atoms of a non-metal or metalloid to those atoms.", "The values leave out spin–orbit coupling.", "The remaining notes are on the crystal's structure and ground state.", "Nearly all the compounds of Po from which the hull is built are copies of like elements' compounds, so a missing competing phase is likelier than usual.", "Without spin–orbit coupling, the gap in r²SCAN+rVV10 of a compound of Pb, Bi or Po can be far wider than the real one, as it is in PbTe and Bi₂Te₃.", "With spin–orbit coupling a gap in r²SCAN+rVV10 is usually too narrow, so it needn't be nearer the real one than the gap without."], "values": {"mean_charges_e": {"Li": 0.88, "La": 1.68, "Po": -1.44}, "mean_basin_volumes_Å3": {"Li": 4.2, "La": 24.4, "Po": 60.5}}, "structure": {"cell": {"a": 8.175, "c": 22.822}, "sites": [["Li", "18f", 0.0044, 0.326, 0.1235], ["La", "6c", 0, 0, 0.3339], ["Po", "18f", 0.0022, 0.343, 0.917]], "relaxed_in": "r²SCAN+rVV10", "starting_structure": "a guess, made by putting other elements into another crystal's structure, with its cell estimated from like compounds, by learned potentials and a fit to DFT's volumes"}, "ground_state": {"method": "r²SCAN+rVV10", "program": "our DFT code", "energy_above_hull_meV_per_atom": 30, "magnetic_order": "none"}, "run_times": {"this_property": ["Our DFT code, r²SCAN+rVV10 single point with Bader charges (14 atoms, 98 k-points): 16 s on 16 vCPUs (Intel Xeon)."]}}